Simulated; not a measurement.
{"formula": "In4Sn3O12", "space_group": "P1", "property": "spin–orbit splittings at the band edges", "method": {"name": "r²SCAN with spin–orbit coupling", "program": "dft", "known_error": "In our tests on 11 semiconductors with no atom heavier than tellurium, r²SCAN's split-off energies were typically 5% under the measured ones (in Carrier and Wei, arXiv:cond-mat/0403409), while its gaps are usually too narrow, and its spin splittings have had only one test against measurement (Sakano et al., arXiv:1205.3005)."}, "notes": ["The bands, and so the gap, were made self-consistent with spin–orbit coupling, with no atom moved.", "Coordinates of k are in the reciprocal axes of the conventional cell.", "The remaining notes are on the crystal's structure and ground state.", "The gap of an oxide of Zn, Cd, In or tetravalent Sn in r²SCAN is often half the real one."], "values": {"r²SCAN_gap_without_the_coupling_eV": 1.79, "r²SCAN_gap_with_the_coupling_eV": 1.79, "valence_top_at": "zone-boundary point k = (0.5, 0, −0.5)", "conduction_bottom_at": "Γ", "valence_spin_splitting_meV": 0, "valence_spin_splitting_coefficient_α_eV_Å": "under 0.05", "conduction_spin_splitting_meV": 0, "conduction_spin_splitting_coefficient_α_eV_Å": "under 0.05"}, "measured": ["Measured on In4Sn3O12 (R-3): optical gap 3.5 eV (rough estimate from transmission spectrum, degenerate n-type sputtered film, optical transmission).", "Measured on In4Sn3O12 (alloy, R-3): optical gap 3.8 eV (film, UV absorption edge)."], "structure": {"cell": {"a": 6.184, "b": 6.242, "c": 6.273, "alpha": 99.47, "beta": 99.46, "gamma": 99.46}, "sites": [["In", "1a", 0, 0, 0], ["In", "1a", 0.0924, 0.5525, 0.2547], ["In", "1a", 0.5343, 0.2897, 0.18], ["In", "1a", 0.7058, 0.8153, 0.4666], ["Sn", "1a", 0.2558, 0.0831, 0.5444], ["Sn", "1a", 0.3968, 0.6902, 0.8627], ["Sn", "1a", 0.7922, 0.3746, 0.7243], ["O", "1a", 0.0781, 0.5859, 0.9063], ["O", "1a", 0.2159, 0.2647, 0.294], ["O", "1a", 0.3022, 0.7595, 0.5544], ["O", "1a", 0.3403, 0.0032, 0.9568], ["O", "1a", 0.4521, 0.373, 0.7511], ["O", "1a", 0.478, 0.6252, 0.1739], ["O", "1a", 0.574, 0.105, 0.4609], ["O", "1a", 0.7147, 0.7684, 0.8058], ["O", "1a", 0.8106, 0.2736, 0.0248], ["O", "1a", 0.8144, 0.4975, 0.4479], ["O", "1a", 0.9856, 0.1179, 0.6822], ["O", "1a", 0.9841, 0.8667, 0.2874]], "relaxed_in": "r²SCAN", "starting_structure": "a calculated one from the Materials Project"}, "ground_state": {"method": "r²SCAN", "program": "dft", "energy_above_hull_meV_per_atom": 40, "magnetic_order": "none"}, "notes_on_the_results": {"notes": ["Without the coupling, neither edge is a threefold level that lies clear of the other bands, so no split-off energy is given.", "Spins at the valence edge: the band's two branches lie within 1 meV of each other. Near the zone-boundary point k = (0.5, 0, −0.5) they have no splitting that is linear in k, or one with a coefficient under 0.05 eV Å. The fit gives about 0.018, which is too small to be resolved here.", "Spins at the conduction edge: the band's two branches lie within 1 meV of each other. Near Γ they have no splitting that is linear in k, or one with a coefficient under 0.05 eV Å. The fit gives about 0.008, which is too small to be resolved here."]}, "run_times": {"this_property": ["r²SCAN+SOC single point with band energies (19 atoms, 48 k-points, with a search for the band edges over many further k-points): 71 s on 16 vCPUs (AMD EPYC)."]}}